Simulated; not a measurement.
{"formula": "Sc6WO12", "space_group": "R-3", "property": "core-level shift in X-ray photoemission", "of": {"line": "Sc 2p", "reference": "scandium, in space group 194"}, "method": {"name": "r²SCAN without spin–orbit coupling, with a core electron taken out of one atom in a supercell of 57 atoms, and the valence electrons relaxed (ΔSCF). Our own script subtracts the reference crystal's result", "program": "VASP 6.6.1, with our DFT code and pydefect 0.10.1 for a charged supercell's images", "known_error": "In our tests on 16 lines of oxides with a gap, 11 shifts were 0.4 to 1.5 eV above the measured ones, by 1.1 on average, and the others, which were Ti's and those of the narrow-gap Bi₂O₂Se, were up to 0.8 below them."}, "notes": ["The hole leaves the supercell charged. The screening part includes a correction of +0.49 eV for its periodic images, with the electrons' permittivity of 4.7 to 4.9 that our DFT code gives in r²SCAN.", "Counted from the valence band's top, as the known error's measurements of such crystals are too, a shift tells as much of that top as of the atom's charge. Counted from the Fermi level, as most spectra are, the line would lie higher by up to that top's real distance from the conduction band. The top is r²SCAN's, whose error differs between kinds of state, so a small shift between two crystals with unlike tops may be the functional's.", "A positive shift is a higher binding energy than the reference's. The initial-state part is from the level's depth in the ground state, and the screening part is positive where the hole is screened less well than in the reference. Satellites, vibrations and surfaces are left out.", "The level's depth is from the crystal's own cell, and the screening part from two runs of the supercell with the same settings, with the hole and without. There the hole's atom is a species of its own, and the others may have softer PAW files.", "The reference was calculated at its measured structure.", "The remaining notes are on the crystal's structure and ground state.", "In a wide-gap oxide of Ti, V, Nb, Ta, Mo or W, the gap in r²SCAN is typically 0 to 15% below the measured edge of absorption, by our tests."], "values": {"binding_energy_from_the_valence_band_top_eV": 398.44, "binding_energy_shift_eV": 0.14, "initial_state_part_eV": -2.41, "screening_part_eV": 2.55, "counted_from": "the valence band's top", "reference_counted_from": "the Fermi level"}, "structure": {"cell": {"a": 9.242, "c": 8.728}, "sites": [["Sc", "18f", 0.0331, 0.2498, 0.639], ["W", "3a", 0, 0, 0], ["O", "18f", 0.0243, 0.1847, 0.8796], ["O", "18f", 0.0242, 0.2169, 0.3945]], "relaxed_in": "r²SCAN", "starting_structure": "a calculated one from the Materials Cloud three-dimensional crystals database, as copied in the data set Massive Atomic Diversity"}, "ground_state": {"method": "r²SCAN", "program": "our DFT code", "energy_above_hull_meV_per_atom": 0, "magnetic_order": "none"}, "run_times": {"this_property": ["Our DFT code, r²SCAN DFPT permittivity and Born charges with their ground state (19 atoms, 54 k-points, 96-point k-mesh for the field's response in a reduced basis): 1.9 min on 16 vCPUs (AMD EPYC).", "pydefect, image-charge correction: 2 s on 4 vCPUs (AMD EPYC).", "Its runs, timed or not, include those on its reference."]}}